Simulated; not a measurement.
{"formula": "Y2CuIn3", "space_group": "P3m1", "property": "relaxed structure and formation energy", "method": {"name": "r²SCAN", "program": "dft", "known_error": "On alloys and other crystals with few anions or none in our tests, it missed measured formation enthalpies by 0.05 eV per atom and volumes by 1.5% on average. Its competing phases and elements may have used any of our builds. Put on one zero, their energies agreed within 0.13 meV per atom in nine of ten, but about one magnetic run in fifty ended in another state."}, "notes": ["A learned potential took the relaxation's first steps, and DFT finished it. No distortion of lower symmetry was looked for, except any that an order of spins or orbitals brings, so the crystal may be unstable against one.", "The hull is built from a list of measured and predicted phases of these elements, in the same method. Most of those were relaxed by a learned potential and then loosely by DFT, which in a few left the potential's cell as it was.", "In our tests the cohesive energies of 22 transition metals missed by 0.4 eV per atom on average, and a compound carries its elements' errors in proportion.", "The states at the Fermi level are averaged over about 0.1 eV.", "A label such as Y1 counts that element's sites, in the structure's order.", "The formation energy is relative to hcp Y (ferromagnetic in r²SCAN, unlike the real metal; the moments lower that metal by about 40 meV per Y atom), fcc Cu and tetragonal In."], "structure": {"cell": {"a": 4.688, "c": 7.492}, "sites": [["Y", "1a", 0, 0, 0], ["Y", "1a", 0, 0, 0.4598], ["Cu", "1b", "1/3", "2/3", 0.1737], ["In", "1b", "1/3", "2/3", 0.7893], ["In", "1c", "2/3", "1/3", 0.2425], ["In", "1c", "2/3", "1/3", 0.6704]], "relaxed_in": "r²SCAN", "before_relaxation": {"source": "a guess, made by putting other elements into another crystal's structure, and relaxing or resizing it with learned potentials", "space_group": "P3m1", "cell": {"a": 4.687, "c": 7.433}, "sites": [["Y", "1a", 0, 0, 0], ["Y", "1a", 0, 0, 0.4704], ["Cu", "1b", "1/3", "2/3", 0.1784], ["In", "1b", "1/3", "2/3", 0.7879], ["In", "1c", "2/3", "1/3", 0.2469], ["In", "1c", "2/3", "1/3", 0.6843]]}}, "values": {"formation_energy_eV_per_atom": -0.541, "energy_above_hull_meV_per_atom": 7, "cohesive_energy_eV_per_atom": 3.76, "band_gap_eV": 0.0, "states_at_fermi_level_per_eV_per_atom": 0.15, "unenhanced_sommerfeld_coefficient_mJ_per_K2_per_mol_of_atoms": 0.35, "density_g_per_cm3": 6.82, "volume_Å3_per_atom": 23.76, "magnetic_order": "none", "dimensions_of_bonding": 3, "is_polar": true, "nearest_neighbours_Å": {"Cu–In": 2.75, "In–In": 2.85, "Y–Cu": 3.0, "Y–In": 3.13}, "neighbours": {"Y1": "3 Cu at 3.00 Å, 9 In (3 at 3.13, 3 at 3.26 and 3 at 3.66 Å) and 1 Y at 3.44 Å", "Y2": "9 In (3 at 3.13, 3 at 3.16 and 3 at 3.66 Å), 1 Y at 3.44 Å and 3 Cu at 3.45 Å", "Cu": "4 In (3 at 2.75 and 1 at 2.88 Å) and 6 Y (3 at 3.00 and 3 at 3.45 Å)", "In1": "3 In at 2.85 Å, 1 Cu at 2.88 Å and 6 Y (3 at 3.13 and 3 at 3.66 Å)", "In2": "3 Cu at 2.75 Å, 6 Y (3 at 3.16 and 3 at 3.26 Å) and 1 In at 3.21 Å", "In3": "4 In (3 at 2.85 and 1 at 3.21 Å) and 6 Y (3 at 3.13 and 3 at 3.66 Å)"}, "lowest_mixture_of_other_formulas": [{"formula": "Y3In5", "space_group": "Pnma", "share_of_atoms": 0.667, "formation_energy_eV_per_atom": -0.621, "structure_is_from": "the Materials Project"}, {"formula": "YCu4In", "space_group": "F-43m", "share_of_atoms": 0.167, "formation_energy_eV_per_atom": -0.304, "structure_is_from": "the Materials Project"}, {"formula": "YCuIn", "space_group": "P-62m", "share_of_atoms": 0.167, "formation_energy_eV_per_atom": -0.5, "structure_is_from": "the Materials Project"}], "energy_above_that_mixture_meV_per_atom": 7}, "notes_on_the_results": {"notes": ["Learned potentials relaxed some other structures of this formula and put them higher, and DFT didn't calculate them, so one may still be lower. The nearest is in space group Pmm2, and is estimated to lie about 25 meV per atom higher.", "The relaxed crystal is itself among the listed phases, one built by analogy with a form of Y₂CuGa₃.", "No lower state came from starting with parallel spins.", "Its electrons could fill whole bands, but these overlap the next by at least 0.73 eV."]}, "run_times": {"relaxation_and_ground_state": ["The learned potential PET-MAD, first guess at the structure, which DFT may not use (6 atoms): 11 s on 4 vCPUs (AMD EPYC).", "r²SCAN single point, 5 runs (6 atoms): from 10 s (288 k-points, light settings) to 18 s (288 k-points, spin-polarised, light settings) on 4 vCPUs (AMD EPYC), summing to 69 s.", "r²SCAN relaxation (6 atoms, 320 k-points, 6 steps): 18 s on 4 vCPUs (AMD EPYC).", "r²SCAN single point with band energies, 3 runs (6 atoms, 450 k-points): from 13 s (bands at 16 k-points) to 26 s (bands at 190 k-points) on 4 vCPUs (AMD EPYC), summing to 54 s.", "r²SCAN single point with band energies (6 atoms, 450 k-points, bands at 668 k-points): 13 s on 16 vCPUs (AMD EPYC).", "Together these used 14 vCPU-minutes."]}}